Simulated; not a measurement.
{"title": "Dissociative adsorption, on bare Ti(0001): MoCl₅ dissociates at its bond to Cl", "sort": "dissociative adsorption", "process": "Steps of this sort occur in chemical vapour and atomic layer deposition. These molecules and this surface are one of many combinations that were calculated for comparison, and need not be a working process.", "equation": "MoCl₅ → MoCl₄* + Cl*", "notation": "A star marks what is bound to the surface.", "surface": "bare Ti(0001)", "molecules": ["MoCl₅, molybdenum pentachloride"], "series": [{"series": "on several surfaces: MoCl₅ dissociates at its bond to Cl", "what_changes": "the surface", "here": "bare Ti(0001)"}, {"series": "on bare Ti(0001): MCl₅ dissociates at its bond to Cl", "what_changes": "the central atom M", "here": "Mo"}, {"series": "on bare Ti(0001): a precursor of Mo dissociates at its bond to Cl", "what_changes": "the rest of the precursor", "here": "MoCl₅"}], "method": {"slab": "The slab was cut from the bulk crystal, with 4 atomic layers. The lowest 2 are held at the bulk's places. The cell has r²SCAN+rVV10's own lattice constants. For this record DFT relaxed all but the 32 held atoms of the slab's 64 (Ti₆₄), in a periodic cell of 11.71 by 11.71 Å at 120° (1.19 nm²) that is 30 Å high.", "dft": "Plane-wave PAW DFT in our DFT code, with a cutoff of 510 eV (around which the plane waves fade out), a 3×3 mesh of k-points centred on Γ, Gaussian smearing of 0.2 eV and a dipole correction. Each gas is one molecule in a box, at the same cutoff. Structures were converged on r²SCAN+rVV10's own forces, to 0.03 eV/Å unless a doubt says otherwise, by our optimiser, in which a learned potential only chooses the next point. Each energy is then a single point with a search for lower electronic states, magnetic ones included. That search keeps the metal's magnetic order.", "search": "Paths were searched with the potential PET-MAD (PET-MAD-S 1.6, learned from r²SCAN without spin), with D3(BJ) added. From 6 choices of reacting atoms it relaxed 247 poses with the bonds half made, tried to climb from 38 of them to saddles, and drove the bonds from 20 other starts, and found 29 paths, repeats included. The choices were of these sorts: over one Ti atom; with the molecule's Mo brought to a Ti atom bonded to nine Ti, and its Cl to a Ti atom bonded to nine Ti; with only the ligand brought to a Ti atom bonded to nine Ti. A second learned potential made 144 further searches for saddles and relaxed 200 poses of the adsorbed gas. The path that is given began as the second potential's proposal. 6 of the lowest paths were then tried in DFT. The record gives one that runs downhill from the gas if there is one, and otherwise the lowest, preferring those without side reactions. Each saddle has a negative curvature in DFT, and was followed down on both sides. A lower path, or another reaction altogether, may exist. Any barrier between the gas and the path's start wasn't searched for in DFT.", "zero_point_terms": "They are harmonic, from the vibrations of 7 atoms at and around the reacting bonds, with all the others held. Each is for r²SCAN+rVV10's own states, and needn't suit a method whose value is between others.", "warnings": "The optimiser's points go through the program's interface for dynamics, which can warn of a trajectory's energy whenever the search jumps to an unrelated structure. A real change of electronic state at a given structure shows against its single point, and is then listed as a doubt."}, "known_errors": ["This sort of step missed our check against measurements. Against 10 barriers from the gas to the dissociation of H₂, CH₄ and NH₃ on elemental metals, derived from experiments, r²SCAN+rVV10 was off by 0.34 eV on average (55% of their mean size), and too low in 9. Of 24 differences over 0.3 eV between those cases, r²SCAN+rVV10 had the right sign in 24, and was off by 0.26 eV (35%) on average. Most of the references are for a rigid face, where ours relaxes. That of H₂ on Ru is on the way in from the gas, where ours is a later saddle. No precursor was checked.", "In 97 random steps of this kind, searched with one potential, a second search with twice the tries found a path more than 0.1 eV lower, or one with no barrier, in 16, where barriers averaged 0.9 eV. Three slower ones hadn't ended, and neither search can find a mechanism that wasn't among its routes.", "On our structures, mostly of non-metals, VASP's single points repeated 133 of r²SCAN+rVV10's barriers to 0.008 eV on average (1% of their mean size), and 159 reaction energies to 0.012 eV (1%). A finer k-mesh moved such values by under 0.01 eV on average (under 1%), and by 0.17 eV at most.", "Energies are electronic ones, extrapolated to no smearing, with no zero-point, thermal or entropy terms and no spin–orbit coupling. They hold for this slab and coverage, and the slab's size wasn't varied for this case."], "doubts": ["Some of these results are doubtful; see the notes after them."], "reacting_bonds": {"site_and_mechanism": "with only the ligand brought to a Ti atom bonded to nine Ti", "bonds_to_break": ["Mo65–Cl67"], "pairs_that_the_search_drew_together": ["Cl67–Ti57"]}, "outcome": "One saddle was found on the path.", "values": [{"quantity": "barrier", "definition": "The energy of the saddle less that of the path's start.", "eV": {"r²SCAN+rVV10": 0.11, "rev-vdW-DF2": 0.08, "RPBE": 0.06}, "agreement": "The slab's 2 methods with dispersion span 0.03 eV, or 27% of r²SCAN+rVV10's value.", "zero_point_term_to_add_eV": {"r²SCAN+rVV10": -0.01}}, {"quantity": "saddle's energy from the gas", "definition": "The energy of the saddle less that of the reactants apart. It's negative where the saddle lies below the gas's level.", "eV": {"r²SCAN+rVV10": -8.75, "rev-vdW-DF2": -8.85, "RPBE": -6.46}, "agreement": "The slab's 2 methods with dispersion agree on the sign, and span 0.10 eV, or 1% of r²SCAN+rVV10's value. RPBE, without dispersion, has the same sign as r²SCAN+rVV10.", "zero_point_term_to_add_eV": {"r²SCAN+rVV10": 0.02}}, {"quantity": "reverse barrier", "definition": "The energy of the saddle less that of the path's end.", "eV": {"r²SCAN+rVV10": 2.0, "rev-vdW-DF2": 1.92, "RPBE": 1.66}, "agreement": "The slab's 2 methods with dispersion span 0.08 eV, or 4% of r²SCAN+rVV10's value.", "zero_point_term_to_add_eV": {"r²SCAN+rVV10": -0.01}}, {"quantity": "adsorption energy", "definition": "The energy of the path's start less that of the reactants apart. It's negative where the gas binds, before it reacts. Only places near the reacting sites were searched.", "eV": {"r²SCAN+rVV10": -8.86, "rev-vdW-DF2": -8.93, "RPBE": -6.52}, "agreement": "The slab's 2 methods with dispersion agree on the sign, and span 0.07 eV, or 1% of r²SCAN+rVV10's value. RPBE, without dispersion, has the same sign as r²SCAN+rVV10.", "zero_point_term_to_add_eV": {"r²SCAN+rVV10": 0.03}}, {"quantity": "reaction energy", "definition": "The energy of the path's end less that of the reactants apart. It's negative where the step releases energy. The product is the minimum in which this path ends, and may not be the lowest.", "eV": {"r²SCAN+rVV10": -10.76, "rev-vdW-DF2": -10.77, "RPBE": -8.12}, "agreement": "The slab's 2 methods with dispersion agree on the sign, and span 0.01 eV, or 0% of r²SCAN+rVV10's value. RPBE, without dispersion, has the same sign as r²SCAN+rVV10.", "zero_point_term_to_add_eV": {"r²SCAN+rVV10": 0.03}}], "rate_constants": {"about": "log₁₀ of rates in s⁻¹ over one saddle at one site, by harmonic transition-state theory. Each takes its method's energies, and r²SCAN+rVV10's quantum vibrations of the atoms that the zero-point terms cover, with those under 50 cm⁻¹ raised to that. The spread is that of the methods with dispersion. It isn't the whole error, since tunnelling, other paths, anharmonic motion and the other atoms' entropy are left out. None is given where a barrier is too low for the theory, or from a molecule that the method binds by under 3kT. They haven't been checked against measurements, and aren't rates of growth or etching.", "tables": [{"of": "From the path's start over the saddle. The molecule can desorb instead, so this doesn't rank gases by how readily they react.", "rates": [{"celsius": 100, "log10_per_second": {"r²SCAN+rVV10": 11.0, "rev-vdW-DF2": 11.4, "RPBE": 11.7}, "spread_in_decades": 0.4}, {"celsius": 200, "log10_per_second": {"r²SCAN+rVV10": 11.3, "rev-vdW-DF2": 11.6, "RPBE": 11.8}, "spread_in_decades": 0.3}, {"celsius": 300, "log10_per_second": {"r²SCAN+rVV10": 11.5, "rev-vdW-DF2": 11.7, "RPBE": 12.0}, "spread_in_decades": 0.2}, {"celsius": 400, "log10_per_second": {"r²SCAN+rVV10": 11.7, "rev-vdW-DF2": 11.8, "RPBE": 12.0}, "spread_in_decades": 0.1}]}, {"of": "Backwards from the path's end over the saddle.", "rates": [{"celsius": 100, "log10_per_second": {"r²SCAN+rVV10": -14.1, "rev-vdW-DF2": -13.0, "RPBE": -9.6}, "spread_in_decades": 1.1}, {"celsius": 200, "log10_per_second": {"r²SCAN+rVV10": -8.4, "rev-vdW-DF2": -7.5, "RPBE": -4.8}, "spread_in_decades": 0.9}, {"celsius": 300, "log10_per_second": {"r²SCAN+rVV10": -4.7, "rev-vdW-DF2": -3.9, "RPBE": -1.7}, "spread_in_decades": 0.8}, {"celsius": 400, "log10_per_second": {"r²SCAN+rVV10": -2.1, "rev-vdW-DF2": -1.4, "RPBE": 0.5}, "spread_in_decades": 0.7}]}]}, "notes": ["A separate search over sites and conformers found no product of this equation alone that lies more than 0.05 eV below this path's.", "In the potential, 17 of the 29 paths that were found reached the product with no saddle.", "rev-vdW-DF2's values are less sure, since the program warned of the surface before the step, the path's start, the saddle and the path's end (unconfirmed state).", "In rev-vdW-DF2 the atoms' moments differ much from r²SCAN+rVV10's in the surface before the step, the path's start, the saddle and the path's end.", "In RPBE the atoms' moments differ much from r²SCAN+rVV10's in the surface before the step, the path's start, the saddle and the path's end."], "states": {"about": "All of these are r²SCAN+rVV10's, unless a key names another method. An atom's number is its place in the cell, and a bonded neighbour is any atom within about 1.3 times the sum of the covalent radii, which at a saddle can be a mere contact. Energies count from the surface before the step, with any arriving gas far away. An imaginary wavenumber is from DFT's curvature along a direction that the optimiser's model gave, so its size is a lower limit. Bader's charges are left out where their basins were doubtful, and on a slab with covalent bonds between like atoms, where their signs can mislead. Löwdin's are on another scale, and are too positive by the electrons that their orbitals miss, as their mean shows. Atoms' moments are Hirshfeld's. Where a molecule has no bound empty level, its LUMO is a state of its box. A d band's centre is taken from 10 eV below the Fermi level to 5 eV above. The dipole is the whole cell's, and is positive where its positive end is on top.", "in_order": [{"state": "the surface before the step", "is": "a minimum", "bonded_neighbours_Å": {"Ti57": "9 Ti at 2.77 to 2.93"}, "loewdin_charges_e": {"Ti57": 0.2, "mean of all atoms": 0.18}, "moments_muB": {"cell": 0.58, "Ti57": -1.5}, "work_function_eV": 4.06, "d_band_centres_from_the_fermi_level_eV": {"Ti57": 1.01}, "cell's_moment_by_method_muB": {"r²SCAN+rVV10": 0.6, "rev-vdW-DF2": 13.9, "RPBE": 1.9}, "dipole_e_Å": 0.01}, {"state": "the arriving gas", "is": "a molecule of MoCl₅", "lengths_Å": {"Mo65–Cl67": 2.31}, "bonded_neighbours_Å": {"Mo65": "Cl70 2.22, Cl69 2.23, Cl66 2.24, Cl68 2.31, Cl67 2.31", "Cl67": "Mo65 2.31"}, "bader_charges_e": {"Mo65": 2.08, "Cl67": -0.46}, "loewdin_charges_e": {"Mo65": 1.19, "Cl67": -0.26, "mean of all atoms": 0.04}, "moments_muB": {"molecule": 1.0, "Mo65": 0.79}, "homo_lumo_gap_eV": {"r²SCAN+rVV10": 0.49}}, {"state": "the path's start", "is": "a minimum", "energy_eV": -8.86, "lengths_Å": {"Mo65–Cl67": 2.47, "Cl67–Ti57": 2.56}, "bonded_neighbours_Å": {"Ti57": "Cl70 2.56, Cl67 2.56, 9 Ti at 2.84 to 3.10, Mo65 2.99", "Mo65": "Cl66 2.40, Cl70 2.47, Cl67 2.47, Cl68 2.49, Cl69 2.49, Ti62 2.54, Ti58 2.55, Ti57 2.99, Ti63 3.02", "Cl67": "Mo65 2.47, Ti61 2.50, Ti57 2.56, Ti62 2.66"}, "loewdin_charges_e": {"Ti57": 0.34, "Mo65": 0.43, "Cl67": -0.2, "mean of all atoms": 0.16}, "moments_muB": {"cell": 6.93, "Ti57": -0.73, "Mo65": 0.43, "Cl67": -0.08}, "work_function_eV": 5.04, "dipole_e_Å": -0.63, "other_bonds_since_the_reactants": "Ti51–Cl69, Ti53–Cl70, Ti57–Mo65, Ti57–Cl70, Ti58–Mo65, Ti58–Cl68, Ti58–Cl70, Ti59–Cl68 and 7 more formed"}, {"state": "the saddle", "is": "a saddle", "energy_eV": -8.75, "lengths_Å": {"Mo65–Cl67": 2.57, "Cl67–Ti57": 2.52}, "imaginary_wavenumber_per_cm": 59, "bonded_neighbours_Å": {"Ti57": "Cl67 2.52, Cl70 2.59, 9 Ti at 2.79 to 3.11, Mo65 2.86", "Mo65": "Cl66 2.40, Cl70 2.46, Cl69 2.51, Cl68 2.53, Cl67 2.57, Ti62 2.56, Ti58 2.58, Ti57 2.86, Ti63 3.15", "Cl67": "Ti61 2.48, Ti57 2.52, Mo65 2.57"}, "loewdin_charges_e": {"Ti57": 0.31, "Mo65": 0.44, "Cl67": -0.25, "mean of all atoms": 0.16}, "moments_muB": {"cell": 7.09, "Ti57": -0.5, "Mo65": 0.35, "Cl67": -0.08}, "work_function_eV": 5.06, "dipole_e_Å": -0.64, "other_bonds_since_the_reactants": "Ti51–Cl69, Ti53–Cl70, Ti57–Cl70, Ti58–Mo65, Ti58–Cl68, Ti58–Cl70, Ti59–Cl68, Ti61–Cl67 and 5 more formed"}, {"state": "the path's end", "is": "a minimum", "energy_eV": -10.76, "lengths_Å": {"Mo65–Cl67": 4.14, "Cl67–Ti57": 2.53}, "bonded_neighbours_Å": {"Ti57": "Cl70 2.49, Cl67 2.53, 9 Ti at 2.83 to 3.00", "Mo65": "Ti62 2.39, Ti63 2.66, Ti58 2.67, Cl68 2.49, Cl69 2.51, Cl66 2.57, Cl70 2.58", "Cl67": "Ti60 2.45, Ti61 2.51, Ti57 2.53"}, "loewdin_charges_e": {"Ti57": 0.36, "Mo65": 0.17, "Cl67": -0.33, "mean of all atoms": 0.16}, "moments_muB": {"cell": 7.75, "Ti57": -0.58, "Mo65": 0.1, "Cl67": -0.09}, "work_function_eV": 3.82, "dipole_e_Å": 0.18, "other_bonds_since_the_reactants": "Ti50–Cl66, Ti51–Cl69, Ti53–Cl70, Ti57–Cl70, Ti58–Mo65, Ti58–Cl68, Ti58–Cl70, Ti59–Cl68 and 8 more formed"}]}, "structures": {"about": "Positions in Å of the reacting groups and the atoms that hold them, with the vacuum along +z. The slab is periodic in its plane, so two bonded atoms may be printed a cell apart. The minima and saddles are r²SCAN+rVV10's.", "the path's start": "Ti50 11.83 3.37 12.90; Ti51 10.35 5.96 12.96; Ti53 4.35 0.82 12.93; Ti57 7.32 1.07 13.13; Ti58 5.74 3.44 12.99; Ti59 4.29 5.96 12.96; Ti60 8.80 -1.65 12.93; Ti61 10.28 0.83 12.94; Ti62 8.90 3.44 13.00; Ti63 7.32 5.85 13.20; Mo65 7.32 3.41 14.99; Cl66 7.32 3.39 17.39; Cl67 9.03 1.63 14.94; Cl68 5.58 5.19 14.94; Cl69 9.06 5.19 14.94; Cl70 5.60 1.64 14.94", "the saddle": "Ti50 11.80 3.38 12.90; Ti51 10.36 5.95 12.96; Ti53 4.32 0.79 12.88; Ti57 7.29 1.05 13.03; Ti58 5.74 3.40 12.97; Ti59 4.34 5.95 13.02; Ti60 8.80 -1.66 13.02; Ti61 10.29 0.94 12.99; Ti62 8.87 3.47 12.86; Ti63 7.36 5.82 13.20; Mo65 7.40 3.18 14.93; Cl66 7.42 3.14 17.33; Cl67 8.86 1.07 15.01; Cl68 5.72 5.07 14.95; Cl69 9.10 5.03 14.91; Cl70 5.55 1.57 14.87", "the path's end": "Ti50 11.73 3.43 12.98; Ti51 10.27 5.92 13.09; Ti53 4.47 0.91 13.01; Ti57 7.33 0.84 13.09; Ti58 5.88 3.44 12.98; Ti59 4.36 5.95 12.94; Ti60 8.80 -1.77 12.96; Ti61 10.26 0.83 13.12; Ti62 8.74 3.33 12.68; Ti63 7.37 5.81 13.12; Mo65 7.78 3.79 14.81; Cl66 10.14 2.78 14.83; Cl67 8.79 -0.22 14.86; Cl68 5.67 5.12 14.92; Cl69 8.93 5.99 15.20; Cl70 6.09 1.86 15.00"}, "notes_on_the_results": {"doubts": ["This slab's lowest state is magnetic in r²SCAN+rVV10, and more weakly so in RPBE, which wasn't checked against a measurement.", "An adsorbate that quenches this slab's large moments in r²SCAN+rVV10 pays for that, so it may bind too weakly there."]}, "run_times": ["search for the step's paths with the learned potential PET-MAD and D3(BJ) (70 atoms): 1,112 s on 16 vCPUs (AMD EPYC).", "first guesses at the step's saddles with the learned potential PET-MAD and D3(BJ) (70 atoms): 196 s on 16 vCPUs (AMD EPYC).", "searches for saddles and their ends with a learned potential, and not DFT, 3 runs (70 atoms): 16 to 53 s each on one shared H100.", "turning groups about their bonds, with no energies: 2 s on 4 vCPUs (Intel Xeon).", "relaxations with a learned potential, and not DFT, 2 runs (70 atoms): 46 to 47 s each on one shared H100.", "checks of the proposed structures with the learned potential PET-MAD and D3(BJ), 2 runs (70 atoms): 14 to 97 s each on 8 vCPUs (AMD EPYC, Intel Xeon).", "r²SCAN+rVV10 relaxation in our DFT code, with the learned potential PET-MAD choosing the steps, 6 runs (64 to 70 atoms): 714 to 2,591 s each on 32 vCPUs (AMD EPYC, Intel Xeon).", "r²SCAN+rVV10 single point in our DFT code, with a search for lower electronic states, 9 runs (64 to 70 atoms): 342 to 948 s each on 32 vCPUs (AMD EPYC, AMD EPYC 9755, Intel Xeon).", "r²SCAN+rVV10 relaxation of a molecule in our DFT code, with the learned potential PET-MAD choosing the steps (6 atoms): 71 s on 8 vCPUs (AMD EPYC).", "r²SCAN+rVV10 single point of a molecule in our DFT code, with a search for lower electronic states (6 atoms): 48 s on 8 vCPUs (AMD EPYC).", "r²SCAN+rVV10 search for saddles and their ends in our DFT code, with the learned potential PET-MAD choosing the steps (70 atoms): 34,507 s on 32 vCPUs (Intel Xeon).", "search for the lowest product with the learned potential PET-MAD and D3(BJ) (70 atoms): 285 s on 16 vCPUs (AMD EPYC).", "rev-vdW-DF2 single point of a molecule in our DFT code, with a search for lower electronic states (6 atoms): 30 s on 8 vCPUs (AMD EPYC).", "RPBE single point of a molecule in our DFT code, with a search for lower electronic states (6 atoms): 20 s on 8 vCPUs (AMD EPYC).", "rev-vdW-DF2 single point in our DFT code, with a search for lower electronic states (64 atoms): 994 s on 32 vCPUs (AMD EPYC).", "RPBE single point in our DFT code, with a search for lower electronic states (64 atoms): 286 s on 32 vCPUs (AMD EPYC).", "rev-vdW-DF2 single points on 3 structures in our DFT code, with a search for lower electronic states (70 atoms): 2,009 s on 32 vCPUs (AMD EPYC).", "RPBE single points on 3 structures in our DFT code, with a search for lower electronic states (70 atoms): 1,329 s on 32 vCPUs (AMD EPYC).", "r²SCAN+rVV10 force constants by finite differences in our DFT code, 4 runs (64 to 70 atoms): 427 to 4,449 s each on 32 vCPUs (AMD EPYC, Intel Xeon).", "r²SCAN+rVV10 force constants by finite differences in our DFT code (6 atoms): 450 s on 8 vCPUs (Intel Xeon)."]}